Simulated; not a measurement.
{"formula": "Co2ZnAl", "space_group": "P4/mmm", "property": "plasma frequency and Fermi velocity", "method": {"name": "r²SCAN", "program": "The DFT code and BoltzTraP2 26.3.1", "known_error": "In our tests on 28 metals, its plasma frequencies missed the measured ones by 13% in the median and were mostly too high, most of all in the magnets Fe and FeSn, at 1.7 and 2.6 times the measured."}, "notes": ["BoltzTraP2 interpolated the bands from 187 irreducible k-points. The sums over the Fermi surface are at 300 K, without spin–orbit coupling. The plasma frequency is Drude's, unscreened. All electrons are taken to have one mean free path λ, which isn't calculated. Correlations that make electrons heavier are left out.", "These are the figures of the magnetic order that is given, and can change much with that order.", "The remaining notes are on the crystal's structure and ground state.", "r²SCAN puts the magnetic metals Cr, Fe and Co too low in energy beside many of their compounds, so one that has been made can seem unstable, most of all where that element is among its competing phases.", "r²SCAN can give a metal moments that are too large, or that the real one lacks, and can choose the wrong order."], "values": {"plasma_frequency_eV": 4.75, "rms_fermi_velocity_1e5_m_per_s": 4.76, "resistivity_times_mean_free_path_1e-16_ohm_m2": 10.7, "lowest_plasma_frequency_eV": 4.52, "highest_plasma_frequency_eV": 4.85, "resistivity_times_mean_free_path_along_best_axis_1e-16_ohm_m2": 10.2, "resistivity_times_mean_free_path_along_worst_axis_1e-16_ohm_m2": 11.8}, "structure": {"cell": {"a": 2.834, "c": 5.736}, "sites": [["Co", "2g", 0, 0, 0.2533], ["Zn", "1c", 0.5, 0.5, 0], ["Al", "1d", 0.5, 0.5, 0.5]], "relaxed_in": "r²SCAN", "starting_structure": "a calculated one from the Alexandria database"}, "ground_state": {"method": "r²SCAN", "program": "dft", "energy_above_hull_meV_per_atom": 88, "magnetic_order": "antiferromagnetic"}, "notes_on_the_results": {"notes": ["The plasma frequency is 4.85 eV in the ab plane and 4.52 along c, with a root mean square of 4.75. On their own k-mesh, these sums have 0.44 states per eV and atom at the Fermi level.", "The resistivity times λ is 10.2 × 10⁻¹⁶ Ω m² in the ab plane and 11.8 along c, with a harmonic mean of 10.7."]}, "run_times": {"this_property": ["r²SCAN single point with band energies, 3 runs (8 atoms, 2,304 k-points, spin-polarised): from 12 s (bands at 87 k-points) to 21 s (bands at 320 k-points) on 16 vCPUs (AMD EPYC), summing to 49 s.", "BoltzTraP2, band interpolation and Boltzmann transport, 2 runs (8 atoms, 12 bands): 12 s (187 irreducible k-points) and 13 s (87 irreducible k-points) on 4 vCPUs (AMD EPYC).", "Together these used 15 vCPU-minutes."]}}